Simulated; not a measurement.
{"formula": "MnCu2Zn", "space_group": "Fm-3m", "property": "magnetic moments under pressure", "method": {"name": "r²SCAN, from cells of slightly less and more volume with the shape and atoms relaxed, at 0 K", "program": "dft", "known_error": "In our tests of r²SCAN on three strongly magnetic metals, the net moment's fall with pressure was within 12% of the measured one in two of them, but three times too small in YFe₂, and in 29 crystals whose d ln m/d ln V was 1 or more, another meta-GGA found no magnetic order in half, and typically differed by a factor of two in the rest."}, "notes": ["The remaining notes are on the crystal's structure and ground state.", "r²SCAN can give a metal moments that are too large, or that the real one lacks, and can choose the wrong order."], "values": {"log_moment_slope_with_log_volume": 0.43, "hydrostatic_bulk_modulus_GPa": 123}, "structure": {"cell": {"a": 5.889}, "sites": [["Mn", "4a", 0, 0, 0], ["Cu", "8c", 0.25, 0.25, 0.25], ["Zn", "4b", 0.5, 0.5, 0.5]], "relaxed_in": "r²SCAN", "starting_structure": "a calculated one from the Alexandria database"}, "ground_state": {"method": "r²SCAN", "program": "dft", "energy_above_hull_meV_per_atom": 27, "magnetic_order": "ferromagnetic"}, "notes_on_the_results": {"notes": ["With 2% less and more volume (steps of 0.02 in ln V), and the shape and atoms relaxed, in the same magnetic order, the pressure changes by +2.56 and −2.34 GPa, which is a bulk modulus of 123 GPa.", "The integral of the spin density's size, which is 1.13 μB per atom, changes by −0.90% when squeezed and by +0.84% when stretched, so d ln m/d ln V is 0.43. The net moment changes by −0.047 and +0.043 μB per formula unit."]}, "run_times": {"this_property": ["r²SCAN relaxation in a fixed cell, 3 runs (4 atoms, 16×16×16 k-mesh, spin-polarised, 1 step): 6 to 8 s each on 16 vCPUs (AMD EPYC), summing to 21 s."]}}